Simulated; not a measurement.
{"defect": "a vacancy of O", "passivant": "H", "place": "5.8 Å into the amorphous SiO₂ from interface 1, the Ga face, (0001), of GaN under SiO₂", "stack": "SiO₂ on the polar faces of GaN", "series": ["the passivants of one O vacancy (at O218, a vacancy of O) in a stack of SiO₂ on the polar faces of GaN, by the passivant", "H at the O vacancy of amorphous SiO₂ in a stack of SiO₂ on the polar faces of GaN, by its depth at interface 1, the Ga face, (0001), of GaN under SiO₂"], "model": "The clean cell has 266 atoms and is 11.5 × 11.5 Å in the plane. It repeats 12 Å of GaN and 13 Å of amorphous SiO₂, with no vacuum. In the plane the GaN has r²SCAN's lattice constant (a = 3.184 Å). The film is one small, fully bonded network of about 2.3 g/cm³, which stands in for the glass. Interface 1 has 12 Ga–O bonds to the film. Interface 2 has seven N–Si and four N–Ga bonds to the film, with four Ga atoms in the film beside it. Both faces' bonding was chosen by counting electrons, to fill every bond and to offset the crystal's polarisation. The cell has one threefold Ga atom and three threefold O atoms. The cell is one of 48 networks that were annealed by switching bonds under a model of springs, with six H atoms on chosen sorts of site. The learned potential PET-MAD relaxed the lowest, and r²SCAN chose among eight for a low energy, a clean gap, a small field in the channel and a usual density. The cell was aged until 47 anneals and pushes with PET-MAD proposed nothing that r²SCAN put 0.01 eV lower. r²SCAN then relaxed its atoms and its period. A real interface has many local structures, and this is only one.", "method": "Plane-wave PAW DFT in our DFT code, with waves that fade out about a cutoff of 510 eV and end at 561, the one k-point (¼, ¼, ¼) and 0.01 eV of Gaussian smearing. The meta-GGA r²SCAN and the screened hybrid HSE06 each relaxed all the atoms, at a fixed lattice. The learned potential PET-MAD, which knows no charge, relaxed 48 starts of the bare defect and 48 with the passivant, and proposed their forms. Rough neutral single points, and then the relaxed states' orbitals, suggested which charges could be stable with the Fermi level between about -1.1 and 4.8 eV on HSE06's scale below. No charge past ±4 was tried, nor past ±2 in a cell that differs from the clean one only by an O atom or an added H. r²SCAN relaxed the likeliest forms, and any that were built by rule, with the charge +2, +1 or 0 when bare and +3, +2, +1, 0, −1 or −2 with the passivant. In each charge that the bare defect or the passivated one held, it also relaxed any new form among the lowest two that another learned potential found from those forms and 32 or more distortions. For the bare and the passivated defect that search had two rounds, whose starts and forms are counted together, repeats included. The second had more and other distortions, and handed up to twice as many forms to r²SCAN. In the end, in the model of the images, one Gaussian and its dipole were replaced, unless that gave a lower energy, by three Gaussian charges of either sign, at the defect's centre and 4 Å above and below it, which add up to its own and are fitted to the far atoms' potential. The forms were then ranked again. HSE06 relaxed the lowest of them, and further starts. Each charge's lowest state was then solved again with a free spin and a search for lower electronic states. A charge counts only if it stays at the defect, and its periodic images are removed by this study's own solution of Komsa and Pasquarello's model for layered dielectrics. The single points are only of the charges that HSE06 holds. So small a cell can't show a shallow level. A layer's band edges are calculated apart, in the same functional on a k-mesh, and lined up by the potential at its inner atoms. They are the bulk material's, and lack a thin layer's confinement, though a monolayer's are those of the lone sheet. A crystal's have r²SCAN's shift from spin–orbit coupling, which nothing else has, and a glass's lie in the tails of its bands. No energy has vibrations or temperature.", "known_errors": "Against 10 measured activation energies of H₂'s reaction with dangling bonds and of the H's loss, with zero-point terms, HSE06 was 0.35 eV off on average (16% of their size). That missed our marks, but beat predicting no change between like cases. The others' mean misses were: HISS 0.36 eV (17%), r²SCAN 0.39 eV (18%). At the Si and Ge of a channel, its barriers counted from H₂ in the gas were on average 0.33 eV too low (21%), and its energies to free an H atom 0.48 eV too high (18%). Some of the measured barriers count from H₂ dissolved in the oxide, which could move that first error by 0.1 eV (6%) either way. Those are all in Si, SiGe, SiC or SiO₂, and no other material's, passivant's or step's energy was checked. r²SCAN's anharmonic X–H stretches were on average 2.6% from 12 measured ones, some of them on free surfaces. That failed our check, as it did no better between like cases than predicting no change. Against 10 measured levels of dangling bonds at Si and SiC under SiO₂, HSE06 was 0.58 eV off on average (28% of the gap). That failed our check, as it did no better between like cases than predicting no change. On Si its +1/0 levels were on average 0.31 eV too low (28%), and its 0/−1 levels 0.13 eV too high (12%). On the hollow site, which was tried afterwards, its +1/0 level was 0.43 eV too low (13%), and its 0/−1 level 0.92 eV too high (28%). Against 46 measured levels of main-group defects in bulk crystals, placed in the middle of such stacks' channels, HSE06 gave a value for 43, and was 0.13 eV off on average (7% of the gap). That missed our marks, but beat predicting no change between like cases. Against 24 measured levels of transition metals placed likewise, HSE06 was 0.18 eV off on average (13% of the gap). That passed our check. Against 9 measured levels in insulators, which are less surely assigned, HSE06 gave a value for 7, and was 0.54 eV off on average (8% of the insulator's calculated gap), mostly too low. That missed our marks, but beat predicting no change between like cases. Against 36 measured valence offsets at insulators, HSE06 was 0.73 eV off on average (36% of their size), mostly too low. That missed our marks, but beat predicting no change between like cases. HSE06's isotropic hyperfine couplings were a median of 22% from 9 measured ones. That missed our marks, but beat predicting no change between like cases. This stack's HSE06 barrier for holes from GaN into amorphous SiO₂, at its (0001) face, is 1.16 eV (53%) under the median of 4 laboratories' measurements, which span 1.4 eV. This stack's HSE06 barrier for holes from GaN into amorphous SiO₂, at its (000-1) face, is 1.60 eV (60%) under the median of 2 laboratories' measurements, which span 1.1 eV. This stack's HSE06 barrier for electrons from GaN into amorphous SiO₂, at its (0001) face, is 0.31 eV (11%) over one laboratory's measurement. This stack's HSE06 barrier for electrons from GaN into amorphous SiO₂, at its (000-1) face, is 1.10 eV (52%) over one laboratory's measurement. A 4×4 k-mesh moved r²SCAN's formation energies of seven defects by up to 0.03 eV (about 1%) in a stack on Si that is 12 Å wide, and a Si vacancy's by 0.18 eV (about 5%) in one of 11 Å. The search for forms had one round unless the method says two, and it can miss a lower one, above all in a glass. After one round, a harder search put some charge over 0.1 eV lower in r²SCAN in 18 of 70 random defects, by 0.55 eV on average (19% of those formation energies) and up to 1.3. After two, a third round did so in 8 of 50 others, by 0.47 eV on average (23% of those formation energies) and up to 1.0. A state with fewer than two unpaired electrons had our DFT code's light search for lower electronic states, and its standard one lowered none of 180 such states. In 139 defects, VASP's r²SCAN levels on the same structures differed by 0.02 eV on average (0.8% of the first layer's HSE06 gap). In 73 cases drawn at random, a wider search from another seed found a passivated form over 0.1 eV lower in r²SCAN for 21, by up to 3.44 eV (74% of its binding energy). In 69 cases, VASP's r²SCAN binding energy on the same structures differed by 0.03 eV on average (0.5%).", "notes": ["In HSE06's charge +3 the passivant has left the vacancy's neighbours, and bonds only to O224. The vacancy has itself moved or spread, so that charge's energies and levels include a rearrangement, which the bare defect's may lack. ", "The lone interstitial: In HSE06's charge +1 it brings the new bond O158–H267.", "Where a charge has rebonded, that goes into its binding and reaction energies too.", "Bare: In HSE06's charge +1 the stack has rebonded well beyond the defect, and an atom over 5 Å away has moved by over 1 Å. Its energy and levels include that rearrangement.", "Bare: The defect may have further levels in its own layer's wider gap, since a charge whose orbital lies in the bands of GaN can't be kept on it here.", "With the passivant: In HSE06's charge +3 every held start rebonded, so that the defect left the site at which it was made, or spread into the glass. A level to a charge that stayed includes that rearrangement, which needn't be undone when the carrier returns.", "With the passivant: In charge +3 the atoms ended in different forms in HSE06 and r²SCAN, so part of their difference is one of structure.", "With the passivant: The defect may have further levels in its own layer's wider gap, since a charge whose orbital lies in the bands of GaN can't be kept on it here.", "With the passivant: At a level outside the gap of GaN, one of the two charges would in time give its carrier to those bands. It stays at the defect here, since this thin cell's gap is wider or its own atoms hold it.", "Bare: In a separate study of the same states, a cell of twice the area moved HSE06's level +2/+1 by +1.16 eV (36% of the gap), +2/0 by +0.41 eV (13% of the gap) and +1/0 by -0.35 eV (11% of the gap). So the levels aren't converged to better than that."], "conventions": "Edges, levels and orbitals count from each functional's own valence edge of GaN, where that layer comes nearest to the bare defect, though a lone interstitial inside that layer counts from the edge at its own place. A built-in field makes that edge vary with depth, which moves any energy that changes the charge. A binding energy is what it takes to remove the passivant, and a reaction energy is negative where passivation gives energy off. An energy at an edge or at mid-gap has the Fermi level there in GaN, and each defect in its lowest held charge. Atoms keep their numbers in the clean stack, added ones follow those, and z runs across the layers. Each near atom is at its periodic image nearest the defect, so a bond may cross the cell's edge. An IAO charge is an atom's charge in our DFT code's intrinsic atomic orbitals.", "band_edges_eV": {"HSE06": {"GaN": {"valence": 0.0, "conduction": 3.21}, "amorphous SiO₂": {"valence": -1.07, "conduction": 6.41}}, "HISS": {"GaN": {"valence": 0.0, "conduction": 4.06}, "amorphous SiO₂": {"valence": -1.32, "conduction": 7.22}}, "TASK": {"GaN": {"valence": 0.0, "conduction": 3.11}, "amorphous SiO₂": {"valence": -0.94, "conduction": 7.56}}, "r²SCAN": {"GaN": {"valence": 0.0, "conduction": 2.36}, "amorphous SiO₂": {"valence": -0.77, "conduction": 5.59}}, "G₀W₀ from HSE06, in the bulk crystal, on HSE06's scale, with no like correction to the defect's levels": {"known_error": "G₀W₀'s edges aren't shown to be better than the hybrids'. It has no vertex terms or vibrations, its gap of Si is 1.41 eV, or 26% over the 1.12 measured at room temperature, and a start from r²SCAN made seven crystals' gaps 6 to 15% narrower.", "GaN": {"valence": -0.8, "conduction": 3.11}}}, "binding_energy_eV": {"against a free H atom": {"with both in charge +1": {"HSE06": 4.15, "HISS": 4.32, "r²SCAN": 4.17}, "with both in charge 0": {"HSE06": 2.17, "HISS": 2.4, "r²SCAN": 2.29}, "at the valence edge": {"HSE06": 4.42, "HISS": 4.99, "r²SCAN": 3.92}, "at the conduction edge": {"HISS": 3.19, "r²SCAN": 2.6}}, "against interstitial H, as found at one place 3.9 Å into the amorphous SiO₂": {"at the valence edge, where HSE06 gives that the charge +1": {"HSE06": -0.74, "r²SCAN": -0.7}, "at the conduction edge, where HSE06 gives that the charge +1": {"HSE06": 0.53, "r²SCAN": 0.35}}}, "effect on the gap of GaN": {"bare, it has a deep level in the gap; with the passivant, it has a deep level in the gap, with a charge that has rebonded, but in charge +3 the passivant has left the vacancy": ["HSE06", "HISS", "TASK", "r²SCAN"]}, "lowest_held_charges_as_the_Fermi_level_rises_through_that_gap": {"bare": {"HSE06": ["+2", "0"], "HISS": ["+2", "0"], "TASK": ["+2", "0"], "r²SCAN": ["+2", "0"]}, "passivated": {"HSE06": ["+3", "+1", "−1"], "HISS": ["+3", "+1", "−1"], "TASK": ["+3", "+1", "−1"], "r²SCAN": ["+3", "+1"]}}, "charge_transition_levels_eV": {"passivated": {"+3/+1": {"HSE06": 1.51, "HISS": 2.0, "TASK": 0.99, "r²SCAN": 0.92}, "+1/0, which are never the lowest together in HSE06": {"HSE06": 3.25, "HISS": 3.45, "TASK": 2.91, "r²SCAN": 2.67}, "+1/−1": {"HSE06": 3.07, "HISS": 3.36, "TASK": 2.77, "r²SCAN": 2.55}, "0/−1, which are never the lowest together in HSE06": {"HSE06": 2.89, "HISS": 3.26, "TASK": 2.63, "r²SCAN": 2.42}}}, "agreement_of_the_functionals": {"spread_of_the_binding_energy_at_mid-gap": "0.25 eV, or 8% of HSE06's binding energy", "all_give_the_reaction_with_the_elements_one_sign": true}, "bare_at_mid-gap_in_HSE06": [{"charge": "+2", "net_spin_moment_mu_B": 0, "atoms": [{"atom": "Si199", "bonds_angstrom": {"O258": 1.595, "O210": 1.604, "O237": 1.642, "O162": 1.731}, "bond_angles_degrees": [103.2, 108.7, 108.9, 110.4, 112.2, 113.4], "iao_charge": 1.85, "iao_charge_in_the_clean_stack": 1.85}, {"atom": "Si203", "bonds_angstrom": {"O223": 1.584, "O224": 1.602, "O235": 1.626, "O221": 1.83}, "bond_angles_degrees": [84.3, 100.1, 106.5, 111.1, 126.8, 127.9], "iao_charge": 1.85, "iao_charge_in_the_clean_stack": 1.84}, {"atom": "Ga136", "bonds_angstrom": {"N129": 1.876, "N122": 1.891, "N121": 1.9}, "bond_angles_degrees": [113.7, 116.8, 119.9], "iao_charge": 0.98, "iao_charge_in_the_clean_stack": 0.96}, {"atom": "O153", "bonds_angstrom": {"Si185": 1.624, "Ga150": 1.834}, "bond_angles_degrees": [115.6], "iao_charge": -0.86, "iao_charge_in_the_clean_stack": -0.81}, {"atom": "Ga149", "bonds_angstrom": {"N123": 1.868, "N135": 1.885, "N133": 1.889}, "bond_angles_degrees": [114.0, 118.2, 119.7], "iao_charge": 0.98, "iao_charge_in_the_clean_stack": 0.98}, {"atom": "O152", "bonds_angstrom": {"Si201": 1.591, "Ga148": 1.796}, "bond_angles_degrees": [123.9], "iao_charge": -0.87, "iao_charge_in_the_clean_stack": -0.81}], "distances_across_the_defect_angstrom": {"Si199–Si203": 5.9}, "new_bonds_angstrom": {"O162–Si199": 1.73, "Si203–O221": 1.83}, "broken_bonds_angstrom": {"Ga136–O153": 2.95, "Ga149–O152": 3.49}, "largest_move_of_a_host_atom_angstrom": {"within 5 Å": 2.36, "beyond": 1.32}, "included_correction_for_periodic_images_eV": 1.05}], "passivated_in_HSE06": [{"charge": "+3", "net_spin_moment_mu_B": 0, "atoms": [{"atom": "H267", "bonds_angstrom": {"O224": 0.969}, "iao_charge": 0.46}, {"atom": "Si199", "bonds_angstrom": {"O258": 1.6, "O210": 1.612, "O237": 1.642, "O162": 1.725}, "bond_angles_degrees": [104.5, 108.2, 108.6, 109.8, 112.1, 113.5], "iao_charge": 1.85, "iao_charge_in_the_clean_stack": 1.85}, {"atom": "Si203", "bonds_angstrom": {"O223": 1.575, "O235": 1.601, "O221": 1.603, "O224": 1.778}, "bond_angles_degrees": [95.7, 104.8, 106.0, 109.8, 114.5, 125.7], "iao_charge": 1.86, "iao_charge_in_the_clean_stack": 1.84}, {"atom": "Ga136", "bonds_angstrom": {"N122": 1.876, "N129": 1.879, "N121": 1.894}, "bond_angles_degrees": [115.2, 118.8, 119.5], "iao_charge": 0.97, "iao_charge_in_the_clean_stack": 0.96}, {"atom": "O153", "bonds_angstrom": {"Si185": 1.596, "Ga150": 1.853}, "bond_angles_degrees": [116.5], "iao_charge": -0.87, "iao_charge_in_the_clean_stack": -0.81}, {"atom": "Ga149", "bonds_angstrom": {"N123": 1.862, "N135": 1.887, "N133": 1.889}, "bond_angles_degrees": [114.1, 118.1, 120.0], "iao_charge": 0.98, "iao_charge_in_the_clean_stack": 0.98}, {"atom": "O152", "bonds_angstrom": {"Si201": 1.591, "Ga148": 1.8}, "bond_angles_degrees": [124.5], "iao_charge": -0.87, "iao_charge_in_the_clean_stack": -0.81}, {"atom": "Si207", "bonds_angstrom": {"O211": 1.586, "O254": 1.61, "O235": 1.618, "O243": 1.711}, "bond_angles_degrees": [99.7, 101.6, 111.6, 113.5, 114.1, 114.7], "iao_charge": 1.84, "iao_charge_in_the_clean_stack": 1.82}], "distances_across_the_defect_angstrom": {"Si199–Si203": 5.69}, "new_bonds_angstrom": {"O162–Si199": 1.73, "Si203–O221": 1.6, "Si207–O243": 1.71, "O224–H267": 0.97}, "broken_bonds_angstrom": {"Ga136–O153": 3.17, "Ga149–O152": 3.39, "Si207–O221": 3.37}, "largest_move_of_a_host_atom_angstrom": {"within 5 Å": 2.33, "beyond": 1.13}, "included_correction_for_periodic_images_eV": 1.97}, {"charge": "+1", "net_spin_moment_mu_B": 0, "atoms": [{"atom": "H267", "bonds_angstrom": {"Si203": 1.463}, "iao_charge": -0.18}, {"atom": "Si199", "bonds_angstrom": {"O210": 1.594, "O237": 1.598, "O258": 1.607, "O164": 1.806}, "bond_angles_degrees": [98.7, 106.2, 106.5, 108.2, 117.0, 120.8], "iao_charge": 1.84, "iao_charge_in_the_clean_stack": 1.85}, {"atom": "Si203", "bonds_angstrom": {"H267": 1.463, "O223": 1.616, "O235": 1.626, "O224": 1.634}, "bond_angles_degrees": [106.7, 107.6, 110.0, 110.0, 110.0, 112.5], "iao_charge": 1.59, "iao_charge_in_the_clean_stack": 1.84}, {"atom": "Ga137", "bonds_angstrom": {"N124": 1.87, "N132": 1.912, "N121": 1.914}, "bond_angles_degrees": [112.8, 113.7, 117.1], "iao_charge": 1.0, "iao_charge_in_the_clean_stack": 0.98}, {"atom": "O151", "bonds_angstrom": {"Si191": 1.626, "Ga140": 1.882}, "bond_angles_degrees": [136.5], "iao_charge": -0.85, "iao_charge_in_the_clean_stack": -0.81}], "distances_across_the_defect_angstrom": {"Si199–Si203": 5.65}, "new_bonds_angstrom": {"O164–Si199": 1.81, "Si203–H267": 1.46}, "broken_bonds_angstrom": {"Ga137–O151": 2.71}, "largest_move_of_a_host_atom_angstrom": {"within 5 Å": 1.59, "beyond": 0.69}, "included_correction_for_periodic_images_eV": 0.25, "near_atoms_angstrom": {"O210": [1.67, 0.54, 2.05], "O221": [-2.14, 1.6, 0.58], "O237": [-0.61, -0.85, 2.58], "O239": [-2.66, -1.18, -0.43], "Si199": [0.98, -0.72, 2.73], "O223": [1.14, 1.94, -2.1], "O224": [0.59, 3.19, 0.18], "O258": [1.6, -2.05, 2.07], "O235": [-1.33, 2.6, -1.64], "Si203": [0.21, 3.06, -1.4], "Si207": [-2.66, 2.09, -0.89], "Si188": [-2.09, -0.41, 3.05], "Si182": [-3.23, -0.7, -1.87], "Si187": [-2.2, 2.39, 1.99], "Si200": [2.56, -2.7, 0.89], "Si183": [2.56, 1.8, 2.59], "Si193": [0.49, 3.77, 1.68], "O212": [1.55, 3.05, 2.69], "O164": [1.06, -0.45, 4.51], "H267": [0.45, 4.36, -2.02], "Si191": [4.51, -5.08, -3.35], "N121": [0.91, 4.02, -7.18], "O151": [4.41, -5.37, -4.95], "Ga137": [2.7, 4.61, -6.82], "N132": [4.02, 3.3, -7.26], "Ga140": [5.2, -4.7, -6.51], "N124": [3.48, -5.1, -7.36]}}, {"charge": "0", "net_spin_moment_mu_B": 1, "atoms": [{"atom": "H267", "bonds_angstrom": {"Si199": 1.464}, "iao_charge": -0.18}, {"atom": "Si199", "bonds_angstrom": {"H267": 1.464, "O210": 1.615, "O258": 1.617, "O237": 1.632}, "bond_angles_degrees": [106.1, 108.3, 109.0, 109.5, 110.7, 113.1], "iao_charge": 1.58, "iao_charge_in_the_clean_stack": 1.85}, {"atom": "Si203", "bonds_angstrom": {"O223": 1.624, "O224": 1.631, "O235": 1.634}, "bond_angles_degrees": [106.4, 108.3, 113.2], "iao_charge": 1.39, "iao_charge_in_the_clean_stack": 1.84}], "distances_across_the_defect_angstrom": {"Si199–Si203": 4.71}, "new_bonds_angstrom": {"Si199–H267": 1.46}, "largest_move_of_a_host_atom_angstrom": {"within 5 Å": 1.37, "beyond": 0.41}, "hirshfeld_spins": {"Si203": 0.67}, "hyperfine_couplings_MHz": [{"atom": "Si203", "isotope": "Si-29", "isotropic": -1148.0, "principal_values": [-1262.8, -1090.7, -1090.5]}, {"atom": "O224", "isotope": "O-17", "isotropic": -86.0, "principal_values": [-106.4, -76.5, -75.1]}, {"atom": "O235", "isotope": "O-17", "isotropic": -88.7, "principal_values": [-104.7, -81.2, -80.2]}, {"atom": "O223", "isotope": "O-17", "isotropic": -49.1, "principal_values": [-77.2, -35.6, -34.5]}], "localised_orbitals": [{"eV": 1.94, "spin": "up", "filling": 1.0, "share_on_the_near_atoms": 0.91, "largest_shares": {"Si203": 0.61, "O223": 0.11, "O224": 0.09}}, {"eV": 5.34, "spin": "down", "filling": 0.0, "share_on_the_near_atoms": 0.48, "largest_shares": {"Si203": 0.32, "O223": 0.05, "O224": 0.05}}], "included_correction_for_periodic_images_eV": 0.0}, {"charge": "−1", "net_spin_moment_mu_B": 0, "atoms": [{"atom": "H267", "bonds_angstrom": {"Si203": 1.467}, "iao_charge": -0.19}, {"atom": "Si199", "bonds_angstrom": {"O258": 1.63, "O237": 1.641, "O210": 1.643, "Ga161": 2.373}, "bond_angles_degrees": [101.3, 104.1, 107.9, 109.7, 116.2, 117.3], "iao_charge": 1.4, "iao_charge_in_the_clean_stack": 1.85}, {"atom": "Si203", "bonds_angstrom": {"H267": 1.467, "O223": 1.598, "O224": 1.631, "O235": 1.637}, "bond_angles_degrees": [106.6, 107.3, 109.8, 110.2, 110.4, 112.5], "iao_charge": 1.58, "iao_charge_in_the_clean_stack": 1.84}, {"atom": "N3", "bonds_angstrom": {"Ga29": 1.827, "Ga28": 1.83, "Ga21": 1.84}, "bond_angles_degrees": [115.7, 118.2, 119.5], "iao_charge": -0.92, "iao_charge_in_the_clean_stack": -0.89}, {"atom": "Ga161", "bonds_angstrom": {"O162": 1.834, "O163": 1.856, "O164": 1.925, "Si199": 2.373}, "bond_angles_degrees": [95.4, 96.9, 102.6, 117.8, 120.0, 123.5], "iao_charge": 0.77, "iao_charge_in_the_clean_stack": 1.14}, {"atom": "Ga149", "bonds_angstrom": {"N123": 1.867, "N133": 1.891, "N135": 1.903}, "bond_angles_degrees": [114.3, 117.3, 118.7], "iao_charge": 0.98, "iao_charge_in_the_clean_stack": 0.98}, {"atom": "O152", "bonds_angstrom": {"Si201": 1.598, "Ga148": 1.813}, "bond_angles_degrees": [128.0], "iao_charge": -0.87, "iao_charge_in_the_clean_stack": -0.81}], "distances_across_the_defect_angstrom": {"Si199–Si203": 4.78}, "new_bonds_angstrom": {"Ga161–Si199": 2.37, "Si203–H267": 1.47}, "broken_bonds_angstrom": {"N3–Ga161": 3.24, "Ga149–O152": 3.05}, "largest_move_of_a_host_atom_angstrom": {"within 5 Å": 1.37, "beyond": 0.99}, "included_correction_for_periodic_images_eV": 0.27}], "hydrogen's_vibrations_in_r²SCAN": {"charge": "+1", "stretches_with_only_that_bond's_atoms_moving_per_cm": [{"bond": "Si203–H267", "length_angstrom": 1.464, "with_H": {"harmonic": 2318, "anharmonic_fundamental": 2254}, "with_D": {"harmonic": 1668, "anharmonic_fundamental": 1635}}], "harmonic_modes_of_its_H_with_all_other_atoms_held_per_cm": [843, 849, 2283], "their_zero_point_energy_eV": {"H": 0.246, "D": 0.174}}, "higher_forms_with_the_passivant": {"charge +3": {"r²SCAN": [{"eV_higher": 0.14, "net_spin_moment_mu_B": 0, "new_bonds_angstrom": {"O162–Si199": 1.75, "Si203–O221": 1.69, "Si207–O243": 1.72, "O240–H267": 1.0}, "broken_bonds_angstrom": {"Ga136–O153": 3.12, "Ga149–O152": 3.43, "Si207–O221": 3.33}}, {"eV_higher": 0.28, "net_spin_moment_mu_B": 0, "new_bonds_angstrom": {"Ga161–O253": 2.29, "O162–Si199": 1.72, "Si203–O221": 1.65, "Si207–O243": 1.72, "O212–H267": 1.0}, "broken_bonds_angstrom": {"Ga136–O153": 3.09, "Ga149–O152": 3.43, "Si207–O221": 3.27}}]}, "charge +1": {"r²SCAN": [{"eV_higher": 0.36, "net_spin_moment_mu_B": 0, "new_bonds_angstrom": {"Si199–H267": 1.69, "Si203–H267": 1.76}, "broken_bonds_angstrom": {"Ga136–O153": 2.71}}, {"eV_higher": 0.71, "net_spin_moment_mu_B": 0, "new_bonds_angstrom": {"Si199–H267": 1.46}, "broken_bonds_angstrom": {"Ga136–O153": 2.84}}, {"eV_higher": 1.16, "net_spin_moment_mu_B": 0, "new_bonds_angstrom": {"Si199–Si203": 2.53, "O235–H267": 0.97}, "broken_bonds_angstrom": {"Ga136–O153": 2.92}}, {"eV_higher": 1.29, "net_spin_moment_mu_B": 0, "new_bonds_angstrom": {"Si199–Si203": 2.58, "O210–H267": 0.99}}, {"eV_higher": 1.36, "net_spin_moment_mu_B": 0, "new_bonds_angstrom": {"Si199–Si203": 2.55, "O223–H267": 1.01}}, {"eV_higher": 1.55, "net_spin_moment_mu_B": 0, "new_bonds_angstrom": {"Si199–Si203": 2.55, "O258–H267": 0.97}}, {"eV_higher": 2.4, "net_spin_moment_mu_B": 0, "new_bonds_angstrom": {"O164–Si199": 1.81, "Si203–Si207": 2.46, "O235–H267": 0.96}, "broken_bonds_angstrom": {"Ga137–O151": 2.69, "Si207–O235": 3.51}}]}, "charge 0": {"r²SCAN": [{"eV_higher": 0.15, "net_spin_moment_mu_B": 1, "new_bonds_angstrom": {"Si203–H267": 1.47}}, {"eV_higher": 0.19, "net_spin_moment_mu_B": 1, "new_bonds_angstrom": {"Si199–H267": 1.46}}, {"eV_higher": 0.23, "net_spin_moment_mu_B": 1, "new_bonds_angstrom": {"Si203–H267": 1.47}}]}, "charge −1": {"r²SCAN": [{"eV_higher": 1.01, "net_spin_moment_mu_B": 0, "new_bonds_angstrom": {"Si199–H267": 1.48}, "broken_bonds_angstrom": {"Ga136–O153": 2.91, "Ga149–O152": 3.29}}, {"eV_higher": 1.24, "net_spin_moment_mu_B": 0, "new_bonds_angstrom": {"Ga144–O154": 2.05, "Ga150–O243": 2.19, "Si199–H267": 1.46}, "broken_bonds_angstrom": {"Ga149–O152": 3.27, "Ga150–O153": 2.93}}, {"eV_higher": 1.29, "net_spin_moment_mu_B": 0, "new_bonds_angstrom": {"Si199–H267": 1.46}}]}}, "charges_tried_and_not_held_with_the_passivant": {"r²SCAN": {"+2": "a hole lay in the stack's own filled states, wholly or in part", "−2": "an electron lay in the stack's own empty states, wholly or in part"}}, "run_times": ["r²SCAN relaxation in our DFT code, 51 runs (265 to 267 atoms): 59 to 812 s each on 16 vCPUs (AMD EPYC, Intel Xeon).", "search of the defect's forms with the learned potential PET-MAD, 6 runs (265 to 267 atoms): 177 to 680 s each on 16 vCPUs (AMD EPYC, Intel Xeon).", "r²SCAN single point with a search for lower states in our DFT code, 9 runs (265 to 267 atoms): 171 to 419 s each on 16 vCPUs (AMD EPYC, Intel Xeon).", "r²SCAN rough single points on the proposed forms in our DFT code, 12 runs (265 to 267 atoms): 58 to 207 s each on 16 vCPUs (AMD EPYC, AMD EPYC 9755, Intel Xeon, Intel Xeon 6975P-C).", "relaxations with a learned potential, and not DFT, 19 runs (265 to 267 atoms): 7 to 22 s each on one shared H100.", "HSE06 relaxation in our DFT code, 5 runs (265 to 267 atoms): 347 to 536 s each on 16 vCPUs (AMD EPYC, Intel Xeon).", "HSE06 single point with a search for lower states in our DFT code, 7 runs (265 to 267 atoms): 35 to 41 s each on one H200.", "HSE06 relaxation in our DFT code, 3 runs (265 to 267 atoms): 503 to 951 s each on 32 vCPUs (AMD EPYC, Intel Xeon).", "r²SCAN relaxation in our DFT code, 36 runs (266 atoms): 12 to 39 s each on one H100.", "r²SCAN single point with a search for lower states in our DFT code, 6 runs (266 atoms): 13 to 18 s each on one H100.", "HSE06 relaxation in our DFT code, 4 runs (266 atoms): 21 to 34 s each on one H100.", "HSE06 single point with a search for lower states in our DFT code, 4 runs (266 atoms): 39 to 49 s each on one H100.", "HISS single point with a search for lower states in our DFT code, 4 runs (265 to 266 atoms): 51 to 93 s each on one H200.", "TASK single point with a search for lower states in our DFT code, 4 runs (265 to 266 atoms): 142 to 524 s each on 16 vCPUs (AMD EPYC, Intel Xeon).", "HISS single point with a search for lower states in our DFT code, 4 runs (266 atoms): 60 to 70 s each on one H100.", "TASK single point with a search for lower states in our DFT code, 4 runs (266 atoms): 14 to 21 s each on one H100.", "r²SCAN displacements of hydrogen in our DFT code (266 atoms): 944 s on 16 vCPUs (AMD EPYC 9755)."]}